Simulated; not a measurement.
{"formula": "La3In3Al2", "space_group": "Cmcm", "property": "magnetic ground state among collinear orders", "method": {"name": "r²SCAN", "program": "dft", "known_error": "On metals with no moment on V to Ni or in an f shell in our tests, it told rightly whether a magnet has a net moment or is an antiferromagnet in 4 of 7, gave moments to 7 of 18 that have no magnetic order, and made weak magnets' moments several times too large. Its competing phases and elements may have used any of our builds. Put on one zero, their energies agreed within 0.13 meV per atom in nine of ten, but about one magnetic run in fifty ended in another state."}, "notes": ["The moments are spins alone, and a site's is that within a sphere whose radius is about 0.4 of its atom's shortest bond.", "A label such as La1 counts that element's sites, in the structure's order.", "The polarisation is averaged over about 0.1 eV.", "r²SCAN can give a metal moments that are too large, or that the real one lacks, and can choose the wrong order."], "caution": "Some of these results are doubtful; see the notes after them.", "values": {"magnetic_order": "ferromagnetic", "kind_of_order_is_decided_in_this_method": true, "net_moment_μB_per_formula_unit": 1.83, "magnetisation_T": 0.096, "site_moments_μB": {"La1": 0.29, "La2": 0.2}, "spin_polarisation_at_fermi_level_percent": 11, "list_of_orders": [{"order": "parallel spins", "energy_meV_per_magnetic_atom": 0}, {"order": "another order (0.3 μB on only 1/3 of the La)", "energy_meV_per_magnetic_atom": 7.0}, {"order": "spins opposed in all of the La1–La1 pairs at 6.31 Å (0.2 μB on only 1/3 of the La)", "energy_meV_per_magnetic_atom": 31}, {"order": "no moments", "energy_meV_per_magnetic_atom": 46}]}, "structure": {"cell": {"a": 4.747, "b": 11.688, "c": 16.032}, "sites": [["La", "4c", 0, 0.1377, 0.25], ["La", "8f", 0, 0.4179, 0.1105], ["In", "4c", 0, 0.8478, 0.25], ["In", "8f", 0, 0.1231, 0.0362], ["Al", "8f", 0, 0.2892, 0.6047]], "relaxed_in": "r²SCAN", "starting_structure": "a calculated one from the Alexandria database"}, "ground_state": {"method": "r²SCAN", "program": "dft", "energy_above_hull_meV_per_atom": 26}, "notes_on_the_results": {"notes": ["By their coarse meshes of k-points, the list's energies can be several meV off.", "This is the lowest state found from 14 collinear starts. The list's distances and energies, per La, are from rougher runs with fewer k-points, on the structure relaxed from parallel spins. With the two compared states relaxed and with the full k-points, the best other state lies 6.5 meV per La higher."]}}